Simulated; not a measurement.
{"formula": "Cr2TiS4", "space_group": "C2/m", "property": "relaxed structure and formation energy", "method": {"name": "r²SCAN", "program": "dft", "known_error": "On magnetic metals in our tests, it missed measured formation enthalpies by 0.08 eV per atom and volumes by 2% on average. Its competing phases and elements may have used any of our builds. Put on one zero, their energies agreed within 0.13 meV per atom in nine of ten, but about one magnetic run in fifty ended in another state."}, "notes": ["A learned potential took the relaxation's first steps, and DFT finished it. No distortion of lower symmetry was looked for, except any that an order of spins or orbitals brings, so the crystal may be unstable against one.", "The hull is built from a list of measured and predicted phases of these elements, in the same method. Most of those were relaxed by a learned potential and then loosely by DFT, which in a few left the potential's cell as it was.", "In our tests the cohesive energies of 22 transition metals missed by 0.4 eV per atom on average, and a compound carries its elements' errors in proportion.", "A label such as S1 counts that element's sites, in the structure's order.", "r²SCAN can give a metal moments that are too large, or that the real one lacks, and can choose the wrong order."], "caution": "Some of these results are doubtful; see the notes after them.", "structure": {"cell": {"a": 13.012, "b": 3.469, "c": 6.141, "beta": 117.68}, "sites": [["Cr", "4i", 0.2639, 0, 0.2781], ["Ti", "2a", 0, 0, 0], ["S", "4i", 0.1292, 0, 0.4477], ["S", "4i", 0.3649, 0, 0.0245]], "relaxed_in": "r²SCAN", "before_relaxation": {"source": "a calculated one from the Materials Project", "space_group": "C2/m", "cell": {"a": 13.023, "b": 3.47, "c": 6.149, "beta": 117.71}, "sites": [["Cr", "4i", 0.2639, 0, 0.2782], ["Ti", "2a", 0, 0, 0], ["S", "4i", 0.1292, 0, 0.4474], ["S", "4i", 0.3649, 0, 0.0249]]}}, "values": {"formation_energy_eV_per_atom": -1.224, "energy_above_hull_meV_per_atom": 10, "cohesive_energy_eV_per_atom": 4.58, "band_gap_eV": 0.0, "states_at_fermi_level_per_eV_per_atom": 0.17, "unenhanced_sommerfeld_coefficient_mJ_per_K2_per_mol_of_atoms": 0.4, "density_g_per_cm3": 3.79, "volume_Å3_per_atom": 17.53, "magnetic_order": "ferromagnetic", "kind_of_order_is_decided_in_this_method": false, "net_moment_μB_per_formula_unit": 7.95, "dimensions_of_bonding": 3, "is_polar": false, "nearest_neighbours_Å": {"Cr–S": 2.37, "Ti–S": 2.47}, "neighbours": {"Cr": "6 S at 2.37 to 2.53 Å and 1 Ti at 3.04 Å [CrS₆ octahedron, angles 84 to 98°]", "Ti": "6 S (2 at 2.47 and 4 at 2.52 Å) and 2 Cr at 3.04 Å [TiS₆ octahedron, angles 86 to 94°]", "S1": "3 Cr (2 at 2.37 and 1 at 2.42 Å) and 1 Ti at 2.47 Å", "S2": "3 Cr (1 at 2.46 and 2 at 2.53 Å) and 2 Ti at 2.52 Å"}, "shortest_distances_of_other_pairs_Å": {"Cr–Cr": 3.39, "Ti–Ti": 3.47}, "lowest_mixture_of_other_formulas": [{"formula": "Cr3S4", "space_group": "C2/m", "share_of_atoms": 0.667, "formation_energy_eV_per_atom": -1.019, "structure_is_from": "the Materials Project"}, {"formula": "Ti3S4", "space_group": "P6_3/m", "share_of_atoms": 0.333, "formation_energy_eV_per_atom": -1.663, "structure_is_by_analogy": true}], "energy_above_that_mixture_meV_per_atom": 10}, "notes_on_the_results": {"notes": ["The states at the Fermi level are averaged over about 0.1 eV. Its bands overlap so little that this average may be what gives it most of them, so they and the Sommerfeld coefficient are only rough.", "Through its 6 S, Cr shares a face with 1 Ti, edges with 6 Cr, and corners with 6 Ti. Through its 6 S, Ti shares faces with 2 Cr, edges with 2 Ti, and corners with 12 Cr.", "The formation energy is relative to antiferromagnetic bcc Cr, ω-Ti (lower in r²SCAN than its usual form) and orthorhombic S₈.", "Another structure of this formula, one from the Materials Project in space group Cm, lies 10 meV per atom above the crystal.", "The relaxed crystal is itself among the listed phases, one from the Materials Project, and the Materials Project or the COD lists a sample in its space group.", "The magnetic order is undecided, since the lowest states are too close to rank with confidence.", "The gap depends on the order: in r²SCAN and on the same k-points, another state, with opposed spins and no net moment, has a gap of 0.24 eV.", "A non-collinear magnetic order, of which none was calculated, is likely to be lower.", "It has no gap, as the valence and conduction bands overlap, by at least 0.19 eV.", "Its bands, in r²SCAN, touch or overlap only slightly, and that functional can close a real gap."]}, "run_times": {"relaxation_and_ground_state": ["r²SCAN single point, 2 runs (7 atoms): 5 s (80 k-points, spin-polarised) and 6 s (384 k-points, light settings) on 4 vCPUs (AMD EPYC).", "r²SCAN single point, 21 runs (spin-polarised): from 6 s (7 atoms, 384 k-points, light settings) to 38 s (28 atoms, 192 k-points) on 16 vCPUs (AMD EPYC), summing to 4.5 min.", "r²SCAN relaxation, 4 runs (spin-polarised): from 17 s (14 atoms, 225 k-points, 6 steps) to 30 s (14 atoms, 6×6×6 k-mesh, 6 steps) on 16 vCPUs (AMD EPYC), summing to 87 s.", "r²SCAN single point, 2 runs (spin-polarised, light settings): 10 s (7 atoms, 384 k-points) and 15 s (14 atoms, 192 k-points) on 16 vCPUs (AMD EPYC).", "r²SCAN single point with band energies, 4 runs (7 atoms, 768 k-points, spin-polarised): from 11 s (bands at 5 k-points) to 24 s (bands at 483 k-points) on 16 vCPUs (AMD EPYC), summing to 64 s.", "Together these used 2.0 vCPU-hours."]}}